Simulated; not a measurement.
{"formula": "Mg4TeSe3", "space_group": "R3m", "property": "point defect", "of": {"defect": "Mg vacancy", "site": ["Mg", "3a", 0, 0, 0]}, "method": {"name": "HSE06 supercell at one k-point, with the atoms held where r²SCAN+rVV10 left them after a search in PBEsol, and corrected for its size", "program": "VASP 6.6.1, with our DFT code for the band gap and the permittivities, and pydefect 0.10.1 for the correction", "known_error": "This sort of defect wasn't checked systematically, but donors' levels deeper than 0.1 eV were 0.3 eV from measured ones on average, and anion vacancies' 0.5 eV; it binds localised holes less deeply than our study in r²SCAN, by up to 2 eV in the widest gaps."}, "notes": ["Charges from +2 to −2 were calculated, in a supercell of 56 atoms whose images lie 11.3 Å apart. There, at one mean-value k-point, away from Γ, VASP relaxed 31 defect structures with PBEsol, and then, with r²SCAN+rVV10, the best at each charge that the defect held. A relaxation stops, often at its first step in the second functional, once it is predicted to gain under 4 meV more in the first or 8 meV in the second, and that gain is counted. One that runs out of steps may have up to 50 meV left. The size correction (after Kumagai and Oba) uses a static permittivity of 6.9. Of three sites it is on the one that is lowest at a charge of −2, by 0.23 and 0.30 eV in PBEsol. Its other charges were started only there, and on another site its levels may differ. Of the four sites that Mg has, only three were calculated.", "At a charge of 0 or above, the vacancy's holes can bond the anions around it in many ways. So further starting structures brought those anions together, or moved one towards the empty site. The most promising new structures, if any, were also relaxed in r²SCAN+rVV10, and count where it finds them clearly lower. A still lower one isn't ruled out.", "The remaining notes are on the crystal's structure and ground state.", "The gap in r²SCAN+rVV10 is typically 20 to 30% too narrow, by our tests.", "With spin–orbit coupling a gap in r²SCAN+rVV10 is usually too narrow, so it needn't be nearer the real one than the gap without."], "caution": "Some of these results are doubtful; see the notes after them.", "values": {"host_band_gap_eV": 2.46, "stable_charges": [0, -1, -2], "further_charges_may_be_stable": true, "transition_levels": [{"charges": "0/-1", "above_valence_band_eV": null, "below_conduction_band_eV": null}, {"charges": "-1/-2", "above_valence_band_eV": 1.56, "below_conduction_band_eV": 0.9}]}, "structure": {"cell": {"a": 4.278, "c": 42.023}, "sites": [["Mg", "3a", 0, 0, 0], ["Mg", "3a", 0, 0, 0.2403], ["Mg", "3a", 0, 0, 0.4936], ["Mg", "3a", 0, 0, 0.7467], ["Te", "3a", 0, 0, 0.3065], ["Se", "3a", 0, 0, 0.0611], ["Se", "3a", 0, 0, 0.5547], ["Se", "3a", 0, 0, 0.8078]], "relaxed_in": "r²SCAN+rVV10", "starting_structure": "a calculated one, made by putting other elements into a structure from the Materials Project or the Crystallography Open Database and relaxing it with the learned potential PET-OMat"}, "ground_state": {"method": "r²SCAN+rVV10", "program": "our DFT code", "energy_above_hull_meV_per_atom": 37, "magnetic_order": "none"}, "notes_on_the_results": {"notes": ["VASP then ran HSE06 on three of the defect's structures and on the perfect cell, with the atoms held. Those are the states that were stable in r²SCAN or might become so, and the hybrid hasn't tested any other charge. The valence-band top is the perfect cell's highest level, moved by r²SCAN's step from its k-point to the true top, and the gap of 2.5 eV is HSE06's by our DFT code. These values leave out spin–orbit coupling, which narrows the ground state's gap by 0.27 eV.", "As the Fermi level rises through the gap, the defect's charge goes from 0 to −1, then −2. (0/−1) isn't settled: at a charge of 0, a further hole may well be held like the one before it, but this method can't show by how much. (−1/−2) lies 1.56 eV above the valence-band top and 0.90 eV below the conduction-band bottom. It isn't known whether the defect can turn positive.", "Counting from the valence-band top, the study from r²SCAN+rVV10's energies, in the same gap, has (0/−1) not settled; (−1/−2) at 1.96 eV. That study's energy at a charge of −1 isn't plain r²SCAN's, whose self-interaction tends to spread a carrier. The trapped hole's energy is taken from its orbital, as calculated in the same structure without that carrier.", "At a charge of −2, its nearest Se (at first 2.57 Å away) moves about 0.05 Å inwards, and its 3 nearest Te (at first 2.72 Å away) move about 0.25 Å inwards. At a charge of −1, with one unpaired electron and 75% of the atoms' spin on two Te, its nearest Se (at first 2.57 Å away) moves about 0.1 Å inwards, and its 3 nearest Te (at first 2.72 Å away) move about 0.3 Å inwards.", "With self-interaction taken out, the study in r²SCAN traps a hole 1.96 eV from the valence-band top, at a charge of −1. Methods can differ by half an eV or more on such a carrier, even on one structure.", "HSE06 often makes so wide a gap too narrow, by a few tenths of an eV or, in the widest, by over 2 eV, so levels may lie further from one edge or both than is given, and one just inside the true gap may be missed."]}, "run_times": {"this_property": ["Our DFT code, r²SCAN single point, 2 runs (8 atoms): 5 s (49 k-points) and 6 s (196 k-points) on 4 vCPUs (AMD EPYC 9R45).", "Our DFT code, r²SCAN single point with band energies, 3 runs (8 atoms): from 6 s (49 k-points, bands at 8 k-points) to 15 s (49 k-points, bands at 41 k-points) on 4 vCPUs, summing to 30 s.", "Our DFT code, HSE06 single point with band energies (8 atoms, 49 k-points, bands at 1 k-point): 48 s on 16 vCPUs (Intel Xeon).", "Our DFT code, r²SCAN DFPT Γ-point phonons, permittivity and Born charges with their ground state (8 atoms, 100 k-points, further k-points of its own for the field's response): 5 s on one H100 GPU.", "pydefect, finite-size charge corrections, 39 runs: 2 to 4 s each on 4 vCPUs, summing to 92 s.", "Its runs, timed or not, include those on the perfect crystal, and the semilocal search for the defect's structures."]}}